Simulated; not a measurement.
{"material": "amorphous Si₇₀Y₁₆B₁₄ oxide", "family": "silicate glasses and oxynitrides", "design": {"base": "Si", "second": "Y", "second_percent": 16, "third": "B", "third_percent": 14, "fourth": null, "fourth_percent": 0, "nitrogen": 0}, "nominal_atomic_percent": {"B": 4.91, "O": 64.91, "Si": 24.56, "Y": 5.61}, "method": "One cell of this glass, which learned potentials quenched from the melt and DFT then relaxed. One cell's values scatter about the glass's. Springs kept the hot anions from pairing. So fast a quench leaves more disorder than a real glass has, and the composition may really crystallise or unmix. VASP then calculated the cells in r²SCAN+rVV10 at one k-point, without spin. A cell counts as relaxed if no force is over 0.15 eV/Å. A learned potential proposes how the ions follow a strain or a field, and directions in which it slides are pinned. That can leave one cell's modulus a fifth too high. The moduli are Voigt's averages, an upper bound. Neighbours are counted within 1.32 times the cation's usual distance to its three nearest anions, and their means are over the cations. The mean bond length averages each kind of bond's median. The formation energy is from the elements' crystals and molecules, whose runs had their own cutoff and k-meshes, with no correction. The electrons' responses are plain r²SCAN's. The spectrum is of independent electrons on a finer mesh, with the empty bands raised by HSE06's shift. Tauc's line is fitted where α is 30,000 to 200,000 per cm, and no gap is given where it ends well below the cells' lowest transitions. The index is at 633 nm, from ε∞ in a finite field, with that spectrum's dispersion.", "check_against_measurements": {"summary": "Against measurements on dense films and bulk glasses of oxides and oxynitrides, this method's mean error, and its root-mean-square error in a change, were: density 1% low and 5% (45 cases); Young's modulus 18% low and 21% (29 cases); index 1% high and 3% (34 cases); dielectric constant κ 3% low and 37% (76 cases); Tauc gap 13% low and 23% (31 cases, and 1 with no value). Over amorphous materials of all sorts, they were 1% high and 2% for 50 bond lengths, and 1% high and 13% for 53 coordination numbers. No formation energy or thermal conductivity was compared.", "properties": {"density": {"bar": "met", "least_change_taken_as_resolved": "12%"}, "Young's modulus": {"bar": "missed, with an error in a change of 21% (23% among films), against a bar of 11% and 64% for predicting no change", "least_change_taken_as_resolved": "26%"}, "refractive index": {"bar": "missed, with an error in a change of 4.1% among films, against a bar of 3.5% and 19% for predicting no change", "least_change_taken_as_resolved": "7%"}, "dielectric constant κ": {"bar": "missed, with an error in a change of 37% (45% among films), against a bar of 15% and 90% for predicting no change", "least_change_taken_as_resolved": "45%"}, "Tauc gap": {"bar": "missed, with an error in a change of 23%, against a bar of 9% and 39% for predicting no change", "least_change_taken_as_resolved": "26%"}, "mean bond length": {"bar": "missed, with an error in a change of 2.7% among films, against a bar of 2% and 22% for predicting no change", "least_change_taken_as_resolved": "4%"}, "mean coordination number": {"bar": "missed, with an error in a change of 13% (15% among films), against a bar of 10% and 69% for predicting no change", "least_change_taken_as_resolved": "17%"}}}, "atoms_in_the_cell": {"B": 5, "O": 65, "Si": 25, "Y": 5}, "density_g_per_cm3": 2.758, "youngs_modulus_gpa": 62.166, "mean_coordination": 4.086, "mean_bond_length_angstrom": 1.736, "formation_energy_ev_per_atom": -3.006, "bulk_modulus_gpa": 43.39, "shear_modulus_gpa": 24.645, "failures": [], "structure_from_the_learned_potential": {"cubic_cell_side_angstrom": 11.071, "positions_angstrom": {"B": [[8.839, 7.392, 2.598], [4.699, 1.047, 0.593], [3.138, 8.839, 5.517], [8.334, 10.087, 1.302], [1.501, 8.416, 1.039]], "O": [[7.753, 1.632, 2.963], [0.325, 2.664, 5.365], [5.756, 7.543, 8.564], [4.491, 4.717, 5.251], [7.024, 4.668, 5.566], [2.0, 0.942, 1.858], [3.693, 6.967, 2.517], [4.545, 10.838, 1.395], [9.627, 0.966, 8.056], [9.274, 8.547, 5.667], [6.029, 3.824, 3.28], [8.497, 9.116, 0.366], [7.668, 0.1, 9.507], [1.801, 0.462, 5.024], [0.494, 10.108, 6.825], [8.235, 7.159, 7.664], [9.839, 6.523, 2.9], [7.854, 9.847, 7.438], [1.5, 9.453, 9.096], [2.904, 2.669, 4.939], [4.646, 4.76, 1.327], [6.556, 8.368, 5.926], [7.092, 10.386, 1.817], [3.469, 9.641, 6.548], [2.802, 4.65, 3.236], [4.731, 2.123, 1.698], [8.841, 4.46, 1.665], [3.497, 1.286, 10.823], [6.85, 5.093, 8.603], [8.627, 3.581, 7.35], [5.569, 0.644, 4.218], [8.121, 10.722, 4.587], [1.616, 3.181, 0.587], [5.189, 8.984, 3.051], [0.246, 7.571, 7.702], [5.195, 0.474, 8.347], [10.701, 10.184, 4.305], [1.986, 4.978, 5.915], [9.382, 10.856, 1.722], [1.94, 8.981, 4.834], [0.54, 8.36, 1.786], [1.741, 1.823, 7.383], [5.846, 1.05, 10.899], [10.979, 5.275, 0.677], [9.115, 2.09, 0.74], [6.709, 2.504, 8.848], [8.793, 8.636, 3.135], [10.324, 1.809, 3.137], [1.007, 4.487, 9.473], [7.401, 1.984, 5.567], [8.767, 3.76, 9.961], [2.796, 7.074, 9.02], [9.957, 9.606, 8.878], [0.031, 4.279, 3.129], [3.96, 9.523, 9.383], [6.761, 3.479, 0.638], [3.957, 7.829, 5.056], [2.528, 8.495, 0.24], [1.144, 1.165, 10.128], [7.672, 6.892, 10.235], [5.873, 6.435, 3.858], [5.923, 8.48, 0.549], [9.207, 3.703, 4.745], [2.378, 5.634, 0.656], [7.847, 7.031, 1.729]], "Si": [[7.976, 8.375, 6.611], [8.045, 3.438, 5.81], [10.221, 5.182, 2.1], [6.326, 1.018, 9.372], [1.985, 1.604, 0.419], [1.69, 1.923, 5.772], [9.129, 1.309, 2.172], [4.713, 7.556, 3.651], [7.069, 6.702, 8.728], [5.59, 3.527, 1.744], [7.443, 7.868, 0.399], [8.36, 3.496, 0.478], [10.524, 3.102, 4.071], [5.883, 4.937, 4.469], [3.351, 5.502, 1.943], [7.691, 3.75, 8.694], [0.216, 9.102, 8.102], [7.133, 0.93, 4.322], [9.211, 9.55, 4.392], [2.768, 8.505, 9.677], [5.66, 9.66, 1.648], [2.977, 4.367, 4.839], [1.251, 4.65, 0.018], [0.905, 10.141, 5.266], [8.823, 10.701, 8.459]], "Y": [[3.634, 0.857, 3.311], [5.419, 9.35, 7.536], [10.997, 2.341, 8.783], [1.54, 5.941, 7.814], [2.965, 0.296, 8.779]]}}, "structure_relaxed_by_dft": {"cubic_cell_side_angstrom": 11.05, "positions_angstrom": {"B": [[8.81, 7.375, 2.597], [4.681, 1.061, 0.589], [3.116, 8.831, 5.526], [8.309, 10.055, 1.299], [1.533, 8.423, 1.099]], "O": [[7.744, 1.632, 2.948], [0.324, 2.652, 5.357], [5.719, 7.51, 8.523], [4.489, 4.707, 5.24], [7.025, 4.675, 5.564], [1.988, 0.942, 1.854], [3.682, 6.961, 2.534], [4.52, 10.822, 1.383], [9.6, 0.965, 8.049], [9.252, 8.51, 5.639], [6.036, 3.828, 3.271], [8.464, 9.075, 0.364], [7.648, 0.064, 9.505], [1.791, 0.456, 5.014], [0.476, 10.098, 6.819], [8.201, 7.129, 7.641], [9.825, 6.52, 2.897], [7.856, 9.816, 7.421], [1.511, 9.429, 9.076], [2.906, 2.656, 4.918], [4.657, 4.775, 1.309], [6.54, 8.36, 5.895], [7.066, 10.362, 1.812], [3.433, 9.652, 6.554], [2.817, 4.617, 3.206], [4.718, 2.129, 1.697], [8.842, 4.435, 1.675], [3.481, 1.305, 10.796], [6.823, 5.058, 8.581], [8.648, 3.587, 7.331], [5.554, 0.654, 4.209], [8.1, 10.707, 4.582], [1.579, 3.179, 0.582], [5.154, 8.989, 3.059], [0.247, 7.555, 7.675], [5.185, 0.469, 8.325], [10.666, 10.181, 4.294], [1.968, 4.954, 5.874], [9.362, 10.824, 1.715], [1.918, 8.951, 4.838], [0.621, 8.392, 1.907], [1.754, 1.822, 7.371], [5.83, 1.054, 10.875], [10.952, 5.297, 0.666], [9.106, 2.077, 0.721], [6.745, 2.474, 8.821], [8.755, 8.627, 3.118], [10.319, 1.807, 3.118], [0.992, 4.477, 9.444], [7.397, 1.99, 5.56], [8.772, 3.768, 9.94], [2.777, 7.038, 9.011], [9.946, 9.581, 8.885], [0.061, 4.279, 3.121], [3.962, 9.497, 9.374], [6.758, 3.472, 0.631], [3.952, 7.826, 5.077], [2.516, 8.477, 0.247], [1.128, 1.157, 10.101], [7.628, 6.863, 10.21], [5.87, 6.438, 3.859], [5.886, 8.453, 0.557], [9.198, 3.709, 4.715], [2.375, 5.628, 0.648], [7.815, 6.997, 1.73]], "Si": [[7.959, 8.348, 6.59], [8.048, 3.444, 5.795], [10.216, 5.178, 2.1], [6.321, 1.003, 9.354], [1.964, 1.604, 0.411], [1.695, 1.919, 5.759], [9.124, 1.303, 2.159], [4.704, 7.554, 3.667], [7.033, 6.667, 8.702], [5.584, 3.53, 1.738], [7.404, 7.831, 0.4], [8.355, 3.489, 0.476], [10.519, 3.101, 4.055], [5.884, 4.937, 4.464], [3.354, 5.501, 1.93], [7.701, 3.737, 8.671], [0.221, 9.083, 8.095], [7.121, 0.941, 4.313], [9.184, 9.531, 4.378], [2.77, 8.474, 9.667], [5.629, 9.646, 1.647], [2.98, 4.349, 4.811], [1.24, 4.653, 0.011], [0.888, 10.124, 5.256], [8.811, 10.67, 8.455]], "Y": [[3.616, 0.834, 3.302], [5.396, 9.327, 7.507], [10.975, 2.349, 8.763], [1.528, 5.915, 7.774], [2.958, 0.292, 8.752]]}}, "run_times": ["melt and quench on the learned potential PET-MAD-S 1.6 (with VASP's single points, to correct its pressure), 6 runs (97 to 102 atoms): 3,783 to 6,191 s each on 4 vCPUs (AMD EPYC, Intel Xeon).", "r²SCAN+rVV10 relaxation in VASP, 6 runs (97 to 102 atoms): 271 to 690 s each on 16 vCPUs (AMD EPYC, Intel Xeon).", "r²SCAN response to a field in VASP, 4 runs (97 atoms): 987 to 2,515 s each on 16 vCPUs (AMD EPYC).", "r²SCAN response to a field in VASP (again, by damped steps, as the Born charges had missed their sum rule) (97 atoms): 1,613 s on 16 vCPUs (AMD EPYC).", "r²SCAN+rVV10 force constants in VASP, 4 runs (97 atoms): 412 to 687 s each on 16 vCPUs (AMD EPYC, Intel Xeon).", "r²SCAN+rVV10 elastic constants in VASP, 6 runs (97 to 102 atoms): 749 to 1,209 s each on 16 vCPUs (AMD EPYC, Intel Xeon).", "HSE06 levels in VASP, 4 runs (97 atoms): 142 to 233 s each on 16 vCPUs (AMD EPYC, Intel Xeon).", "r²SCAN optical spectrum in VASP, 4 runs (97 atoms): 395 to 495 s each on 16 vCPUs (AMD EPYC, Intel Xeon)."]}